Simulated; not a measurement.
{"formula": "ZnBe2Se3", "space_group": "Cc", "property": "point defect", "of": {"defect": "N on Se's site", "site": ["Se", "4a", 0.1349, 0.2621, 0.8701]}, "method": {"name": "HSE06 supercell at one k-point, with the atoms held where r²SCAN left them after a search in PBEsol, and corrected for its size", "program": "VASP 6.6.1, with our DFT code for the band gap and the permittivities, and pydefect 0.10.1 for the correction", "known_error": "Only two deep acceptors' levels were checked, which were 0.06 and 0.13 eV deeper than measured."}, "notes": ["Only the nearest neighbours are listed, so longer bonds may be left out.", "The remaining notes are on the crystal's structure and ground state.", "The gap in r²SCAN is typically 20 to 30% too narrow, by our tests."], "caution": "Some of these results are doubtful; see the notes after them.", "values": {"host_band_gap_eV": 3.53, "stable_charges": [0, -1], "transition_levels": [{"charges": "0/-1", "above_valence_band_eV": 0.1, "below_conduction_band_eV": 3.43, "kind": "shallow acceptor"}]}, "structure": {"cell": {"a": 6.517, "b": 11.322, "c": 6.505, "beta": 109.1}, "sites": [["Zn", "4a", 0, 0.0863, 0], ["Be", "4a", -0.0002, 0.4167, 0.0014], ["Be", "4a", 0.002, 0.2543, 0.502], ["Se", "4a", 0.1047, 0.4183, 0.3682], ["Se", "4a", 0.1349, 0.2621, 0.8701], ["Se", "4a", 0.1394, 0.0951, 0.3934]], "relaxed_in": "r²SCAN", "starting_structure": "a calculated one from the Alexandria database"}, "ground_state": {"method": "r²SCAN", "program": "our DFT code", "energy_above_hull_meV_per_atom": 14, "magnetic_order": "none"}, "notes_on_the_results": {"notes": ["Charges from +1 to −1 were calculated, in a supercell of 48 atoms whose images lie 9.9 Å apart. There, at one mean-value k-point, away from Γ, VASP relaxed eleven defect structures with PBEsol, and then, with r²SCAN, the best at each charge that the defect held. A relaxation stops, often at its first step in the second functional, once it is predicted to gain under 4 meV more in the first or 8 meV in the second, and that gain is counted. One that runs out of steps may have up to 50 meV left. The size correction (after Kumagai and Oba) uses a static permittivity of 8.2 to 8.3 by axis. Of three sites it is on the one that is lowest at a charge of −1, by 0.00 and 0.03 eV in PBEsol. Its other charges were started only there, and on another site its levels may differ.", "VASP then ran HSE06 on two of the defect's structures and on the perfect cell, with the atoms held. Those are the states that were stable in r²SCAN or might become so, and the hybrid hasn't tested any other charge. The valence-band top is the perfect cell's highest level, moved by r²SCAN's step from its k-point to the true top, and the gap of 3.5 eV is HSE06's by our DFT code.", "As the Fermi level rises through the gap, the defect's charge goes from 0 to −1. (0/−1) is shallow: no deeper state of its hole was found, and a hydrogen-like model with a calculated band mass of 0.51 free-electron masses binds it by roughly 0.1 eV. No positive state was found to be stable in the gap.", "Counting from the valence-band top, the study from r²SCAN's energies, in the same gap, has (0/−1) shallow, about 0.1 eV from the valence-band top by a hydrogen-like model.", "At a charge of −1, it has 3 Be at 1.69 Å and 1 Zn at 2.03 Å, where Se had 3 Be at 2.26 Å and 1 Zn at 2.44 Å.", "In HSE06 some of the charge is in a band at a charge of 0, so that state is left out.", "These further numbers aren't settled. A state at a charge of 0 isn't counted, since some of the charge is in a band. If it is counted, then by HSE06's own states, at 0 and −1, (0/−1) lies 0.36 eV above the valence-band top. The energy of so spread a hole depends on the cell. At its one k-point, the perfect crystal's highest filled level lies 0.09 eV below the valence-band top, and the hole gains up to 0.14 eV by exchange with itself.", "A shallow level's depth isn't the hybrid's own, since the model takes its mass and permittivity from the study in r²SCAN. HSE06 often makes so wide a gap too narrow, by a few tenths of an eV or, in the widest, by over 2 eV, so levels may lie further from one edge or both than is given, and one just inside the true gap may be missed."]}, "run_times": {"this_property": ["Our DFT code, r²SCAN single point (12 atoms, 36 k-points): 9 s on 4 vCPUs (Intel Xeon 6975P-C).", "Our DFT code, HSE06 single point with band energies (12 atoms, 3×3×3 k-mesh, bands at 3 k-points): 64 s on 16 vCPUs (Intel Xeon Platinum 8488C).", "Our DFT code, r²SCAN single point with band energies (12 atoms, 100 k-points, bands at 4 k-points): 15 s on 4 vCPUs (AMD EPYC 9R14).", "Our DFT code, r²SCAN DFPT Γ-point phonons, permittivity and Born charges with their ground state (12 atoms, 36 k-points, further k-points of its own for the field's response): 31 s on 16 vCPUs (AMD EPYC).", "pydefect, finite-size charge corrections, 11 runs: 2 to 3 s each on 4 vCPUs, summing to 23 s.", "Its runs, timed or not, include those on the perfect crystal, and the semilocal search for the defect's structures."]}}